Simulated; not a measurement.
{"formula": "CsAgInF6", "space_group": "Imma", "property": "orbital make-up of the electronic states", "method": {"name": "r²SCAN, with Löwdin's projections of the states", "program": "our DFT code", "known_error": "In our tests on 61 crystals, our DFT code and VASP agreed within 0.05 eV on a centre and 1 point on a share nine times in ten, but another choice of orbitals often changes a share by 10 to 60% of itself, and typically moves a centre by 0.1 eV, or by 0.3 for an early metal's d and 0.7 for a metal's p."}, "notes": ["Our DFT code projects the states on free atoms' orbitals, made orthogonal by Löwdin's method, and our own script averages over energy, so counts and shares are approximate.", "A shell's centre is the mean energy of the middle 80% of its filled states, over all its element's atoms, and its marks are the means around their 10% and 90% points. Its count includes its share of the bonds, so a formally empty shell has one too.", "What a shell has below the lowest energy that is counted, as in the 2s bands of N, O and F, is left out, so its count can be short.", "Energies are from the valence-band top, and states are counted down to −12 eV, or −17 for Cs 5p and In 5s. A shell may have gaps between its marks, so its centre is a mean and needn't be a level. Weight in a distant band can pull a mark far out, and the centre too.", "The shares of the highest filled and the lowest empty state are means over any states that are degenerate with them. Those within 0.3 eV can differ, since a flatter band nearby can outweigh that state.", "The rest of the states lies in shells that aren't named, such as most elements' outer s, or in no orbital, as between the atoms. Most metals' empty p shells aren't projected on, so their neighbours' counts and shares take in part of that weight.", "The empty d shell of Cs isn't projected on, so the other atoms' shares take in part of that weight.", "These states are calculated without spin–orbit coupling, which would split Cs 5p and In 5p.", "The remaining notes are on the crystal's structure and ground state.", "r²SCAN can choose the wrong magnetic order, or give one to a crystal that really has none."], "caution": "The crystal's structure or ground state is in some doubt; see the notes after the results.", "values": {"filled_shells": {"Cs 5p": {"electrons_per_atom": 6.0, "centre_eV": -6.27, "lower_mark_eV": -6.4, "upper_mark_eV": -6.0}, "Ag 4d": {"electrons_per_atom": 9.3, "centre_eV": -2.34, "lower_mark_eV": -4.7, "upper_mark_eV": -0.4}, "In 5s": {"electrons_per_atom": 0.4, "centre_eV": -5.66, "lower_mark_eV": -6.3, "upper_mark_eV": -3.6}, "In 5p": {"electrons_per_atom": 0.5, "centre_eV": -4.02, "lower_mark_eV": -5.7, "upper_mark_eV": -2.5}, "F 2p": {"electrons_per_atom": 5.6, "centre_eV": -3.01, "lower_mark_eV": -4.9, "upper_mark_eV": -1.6}}, "shares_within_0.3_eV_of_the_valence_band_top_percent": {"Ag 4d": 57, "F 2p": 40, "In 5p": 1, "the rest": 2}, "shares_within_0.3_eV_of_the_conduction_band_bottom_percent": {"Ag 4d": 60, "F 2p": 36, "the rest": 4}, "shares_of_the_highest_filled_state_percent": {"Ag 4d": 54, "F 2p": 44, "the rest": 2}, "shares_of_the_lowest_empty_state_percent": {"Ag 4d": 62, "F 2p": 34, "In 5s": 1, "the rest": 4}}, "structure": {"cell": {"a": 7.544, "b": 8.098, "c": 11.085}, "sites": [["Cs", "4e", 0, 0.25, 0.6425], ["Ag", "4c", 0.25, 0.25, 0.25], ["In", "4a", 0, 0, 0], ["F", "4e", 0, 0.25, 0.3218], ["F", "4e", 0, 0.25, 0.9526], ["F", "16j", 0.196, 0.0272, 0.1278]], "relaxed_in": "r²SCAN", "starting_structure": "a calculated one from the Materials Project"}, "ground_state": {"method": "r²SCAN", "program": "our DFT code", "energy_above_hull_meV_per_atom": 36, "magnetic_order": "antiferromagnetic"}, "notes_on_the_results": {"notes": ["The highest energy at which Cs 5p holds most of the states is −6.13 eV, with no empty range between that and the next filled states.", "The remaining notes are on the crystal's structure and ground state.", "Started from a learned potential's guess instead, DFT relaxes the crystal into another form, with space group C2/c and 18.80 Å³ per atom, which is 5 meV per atom lower.", "Without a U, the gap in r²SCAN of a compound with moments on an open d shell can be several times too narrow."]}, "run_times": {"this_property": ["Our DFT code, r²SCAN single point with density of states (18 atoms, 6×6×6 k-mesh, 10×10×10 k-mesh for the density of states, spin-polarised): 3.5 min on 16 vCPUs (Intel Xeon)."]}}